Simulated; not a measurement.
{"series": "H₂ splitting across the bonds of borophosphosilicate glass with three B and two P to 14 Si", "what_changes": "the bond", "about": "These values are gathered from the members' own records, and the series may have further members that aren't given here. A pair of members is compared in the methods that have both. The methods disagree on it if two put it in opposite orders, each by more than any stated margin, and it's otherwise too close to tell if one is within that margin. Signs are counted likewise. A percentage is null where the mean size is within the margin. Agreement between methods doesn't show that they're right.", "quantities": [{"quantity": "the lowest top over the free gas, in eV", "methods_and_checks": ["Plane-wave PAW DFT in VASP 6.6.1, at Γ, in periodic amorphous cells with no surface, which a learned potential quenched or annealed and DFT relaxed. The learned potential PET-MAD searched the bonds, and r²SCAN+rVV10 repeated a few. The other methods are single points at its structures. A molecule H–Y splits across a bond M–X, to give M–Y and X–H. It reacts, with no second one to help it, and energies have no zero-point term. A top is a path's highest saddle, and its barrier counts from the lowest minimum found before it, inside the film. A lowest value is among the few bonds that DFT repeated, and a typical one is a mean over about three near the potential's median. Energies over the free gas include the strain of making room in a cell of fixed volume, which a surface would spare, and which can outweigh the bonds' own energies in a dense film or for a large molecule. At a metal, Y usually ends among several cations, of which M is only one and needn't be the nearest, so a film's different bonds can give much the same products. In a silicate X may have no second Si, so that the reaction there cuts no bridge between two Si. These reactions missed our thin check against measurements: the lowest energies of reaction were about 1.1 eV (530%) too low, the measured ones lay between our lowest and typical ones, and one of three orders was wrong. In small molecules all four functionals put such tops about 0.2 eV (15%) under CCSD(T)'s, so their agreement doesn't bound the error. A typical value is also unsure by about 0.2 eV (11 to 27%), from the choice of bonds. In films with a metal, a harder search moved values by up to 0.4 eV (about half their size), and a large molecule's typical ones by far more."], "members": [{"member": "B–O", "note": "M and X stay bonded.", "r²SCAN+rVV10": 0.85, "r²SCAN": 0.95, "rev-vdW-DF2": 0.87, "PBE0-D3(BJ)": 0.83}, {"member": "P=O", "note": "M and X stay bonded.", "r²SCAN+rVV10": 0.98, "r²SCAN": 1.07, "rev-vdW-DF2": 1.0, "PBE0-D3(BJ)": 0.91}, {"member": "P–O", "note": "The path's stretches weren't all joined by saddles' own descents, so it may have a further hump.", "r²SCAN+rVV10": 0.98, "r²SCAN": 1.07, "rev-vdW-DF2": 1.01, "PBE0-D3(BJ)": 0.91}, {"member": "Si–O", "note": "The path's stretches weren't all joined by saddles' own descents, so it may have a further hump.", "r²SCAN+rVV10": 1.64, "r²SCAN": 1.76, "rev-vdW-DF2": 1.6, "PBE0-D3(BJ)": 1.61}], "agreement": {"margin": 0.1, "all methods": {"on_each_member's_sign": {"agree": 4, "disagree": 0}, "on_each_pair's_order": {"agree": 3, "disagree": 0, "too_close_to_tell": 3}}, "r²SCAN against r²SCAN+rVV10": {"on_each_member's_sign": {"agree": 4, "disagree": 0}, "on_each_pair's_order": {"agree": 5, "disagree": 0, "too_close_to_tell": 1}, "mean_difference": 0.1, "mean_absolute_difference_as_percent_of_the_mean_size": 9.0, "mean_absolute_difference_in_changes_between_members_as_percent_of_their_mean_size": 4.2}, "rev-vdW-DF2 against r²SCAN+rVV10": {"on_each_member's_sign": {"agree": 4, "disagree": 0}, "on_each_pair's_order": {"agree": 5, "disagree": 0, "too_close_to_tell": 1}, "mean_difference": 0.0075, "mean_absolute_difference_as_percent_of_the_mean_size": 2.5, "mean_absolute_difference_in_changes_between_members_as_percent_of_their_mean_size": 8.9}, "PBE0-D3(BJ) against r²SCAN+rVV10": {"on_each_member's_sign": {"agree": 4, "disagree": 0}, "on_each_pair's_order": {"agree": 3, "disagree": 0, "too_close_to_tell": 3}, "mean_difference": -0.0475, "mean_absolute_difference_as_percent_of_the_mean_size": 4.3, "mean_absolute_difference_in_changes_between_members_as_percent_of_their_mean_size": 8.0}}}, {"quantity": "the barrier at the bond with the lowest top, in eV", "methods_and_checks": ["Plane-wave PAW DFT in VASP 6.6.1, at Γ, in periodic amorphous cells with no surface, which a learned potential quenched or annealed and DFT relaxed. The learned potential PET-MAD searched the bonds, and r²SCAN+rVV10 repeated a few. The other methods are single points at its structures. A molecule H–Y splits across a bond M–X, to give M–Y and X–H. It reacts, with no second one to help it, and energies have no zero-point term. A top is a path's highest saddle, and its barrier counts from the lowest minimum found before it, inside the film. A lowest value is among the few bonds that DFT repeated, and a typical one is a mean over about three near the potential's median. Energies over the free gas include the strain of making room in a cell of fixed volume, which a surface would spare, and which can outweigh the bonds' own energies in a dense film or for a large molecule. At a metal, Y usually ends among several cations, of which M is only one and needn't be the nearest, so a film's different bonds can give much the same products. In a silicate X may have no second Si, so that the reaction there cuts no bridge between two Si. These reactions missed our thin check against measurements: the lowest energies of reaction were about 1.1 eV (530%) too low, the measured ones lay between our lowest and typical ones, and one of three orders was wrong. In small molecules all four functionals put such tops about 0.2 eV (15%) under CCSD(T)'s, so their agreement doesn't bound the error. A typical value is also unsure by about 0.2 eV (11 to 27%), from the choice of bonds. In films with a metal, a harder search moved values by up to 0.4 eV (about half their size), and a large molecule's typical ones by far more."], "members": [{"member": "B–O", "note": "M and X stay bonded.", "r²SCAN+rVV10": 0.72, "r²SCAN": 0.71, "rev-vdW-DF2": 0.67, "PBE0-D3(BJ)": 0.69}, {"member": "P=O", "note": "M and X stay bonded.", "r²SCAN+rVV10": 1.05, "r²SCAN": 1.04, "rev-vdW-DF2": 1.05, "PBE0-D3(BJ)": 0.98}, {"member": "P–O", "note": "The path's stretches weren't all joined by saddles' own descents, so it may have a further hump.", "r²SCAN+rVV10": 1.05, "r²SCAN": 1.04, "rev-vdW-DF2": 1.05, "PBE0-D3(BJ)": 0.98}, {"member": "Si–O", "note": "The path's stretches weren't all joined by saddles' own descents, so it may have a further hump.", "r²SCAN+rVV10": 1.53, "r²SCAN": 1.55, "rev-vdW-DF2": 1.42, "PBE0-D3(BJ)": 1.49}], "agreement": {"margin": 0.1, "all methods": {"on_each_member's_sign": {"agree": 4, "disagree": 0}, "on_each_pair's_order": {"agree": 5, "disagree": 0, "too_close_to_tell": 1}}, "r²SCAN against r²SCAN+rVV10": {"on_each_member's_sign": {"agree": 4, "disagree": 0}, "on_each_pair's_order": {"agree": 5, "disagree": 0, "too_close_to_tell": 1}, "mean_difference": -0.0025, "mean_absolute_difference_as_percent_of_the_mean_size": 1.1, "mean_absolute_difference_in_changes_between_members_as_percent_of_their_mean_size": 3.7}, "rev-vdW-DF2 against r²SCAN+rVV10": {"on_each_member's_sign": {"agree": 4, "disagree": 0}, "on_each_pair's_order": {"agree": 5, "disagree": 0, "too_close_to_tell": 1}, "mean_difference": -0.04, "mean_absolute_difference_as_percent_of_the_mean_size": 3.7, "mean_absolute_difference_in_changes_between_members_as_percent_of_their_mean_size": 15.6}, "PBE0-D3(BJ) against r²SCAN+rVV10": {"on_each_member's_sign": {"agree": 4, "disagree": 0}, "on_each_pair's_order": {"agree": 5, "disagree": 0, "too_close_to_tell": 1}, "mean_difference": -0.0525, "mean_absolute_difference_as_percent_of_the_mean_size": 4.8, "mean_absolute_difference_in_changes_between_members_as_percent_of_their_mean_size": 6.2}}}, {"quantity": "the lowest energy of reaction, in eV", "methods_and_checks": ["Plane-wave PAW DFT in VASP 6.6.1, at Γ, in periodic amorphous cells with no surface, which a learned potential quenched or annealed and DFT relaxed. The learned potential PET-MAD searched the bonds, and r²SCAN+rVV10 repeated a few. The other methods are single points at its structures. A molecule H–Y splits across a bond M–X, to give M–Y and X–H. It reacts, with no second one to help it, and energies have no zero-point term. A top is a path's highest saddle, and its barrier counts from the lowest minimum found before it, inside the film. A lowest value is among the few bonds that DFT repeated, and a typical one is a mean over about three near the potential's median. Energies over the free gas include the strain of making room in a cell of fixed volume, which a surface would spare, and which can outweigh the bonds' own energies in a dense film or for a large molecule. At a metal, Y usually ends among several cations, of which M is only one and needn't be the nearest, so a film's different bonds can give much the same products. In a silicate X may have no second Si, so that the reaction there cuts no bridge between two Si. These reactions missed our thin check against measurements: the lowest energies of reaction were about 1.1 eV (530%) too low, the measured ones lay between our lowest and typical ones, and one of three orders was wrong. In small molecules all four functionals put such tops about 0.2 eV (15%) under CCSD(T)'s, so their agreement doesn't bound the error. A typical value is also unsure by about 0.2 eV (11 to 27%), from the choice of bonds. In films with a metal, a harder search moved values by up to 0.4 eV (about half their size), and a large molecule's typical ones by far more."], "members": [{"member": "B–O", "r²SCAN+rVV10": 0.38, "r²SCAN": 0.48, "rev-vdW-DF2": 0.42, "PBE0-D3(BJ)": 0.32}, {"member": "P=O", "note": "M and X stay bonded.", "r²SCAN+rVV10": 0.29, "r²SCAN": 0.4, "rev-vdW-DF2": 0.32, "PBE0-D3(BJ)": 0.23}, {"member": "P–O", "r²SCAN+rVV10": -0.23, "r²SCAN": -0.12, "rev-vdW-DF2": -0.14, "PBE0-D3(BJ)": -0.28}, {"member": "Si–O", "note": "With the gas taken from the path's start, the film relaxes to a form 0.16 eV over its first, so energies over the bare film may be too high by as much, and the barrier off by as much.", "r²SCAN+rVV10": 0.49, "r²SCAN": 0.61, "rev-vdW-DF2": 0.45, "PBE0-D3(BJ)": 0.4}], "agreement": {"margin": 0.1, "all methods": {"on_each_member's_sign": {"agree": 4, "disagree": 0}, "on_each_pair's_order": {"agree": 4, "disagree": 0, "too_close_to_tell": 2}}, "r²SCAN against r²SCAN+rVV10": {"on_each_member's_sign": {"agree": 4, "disagree": 0}, "on_each_pair's_order": {"agree": 5, "disagree": 0, "too_close_to_tell": 1}, "mean_difference": 0.11, "mean_absolute_difference_as_percent_of_the_mean_size": 31.7, "mean_absolute_difference_in_changes_between_members_as_percent_of_their_mean_size": 2.7}, "rev-vdW-DF2 against r²SCAN+rVV10": {"on_each_member's_sign": {"agree": 4, "disagree": 0}, "on_each_pair's_order": {"agree": 4, "disagree": 0, "too_close_to_tell": 2}, "mean_difference": 0.03, "mean_absolute_difference_as_percent_of_the_mean_size": 14.4, "mean_absolute_difference_in_changes_between_members_as_percent_of_their_mean_size": 17.8}, "PBE0-D3(BJ) against r²SCAN+rVV10": {"on_each_member's_sign": {"agree": 4, "disagree": 0}, "on_each_pair's_order": {"agree": 4, "disagree": 0, "too_close_to_tell": 2}, "mean_difference": -0.065, "mean_absolute_difference_as_percent_of_the_mean_size": 18.7, "mean_absolute_difference_in_changes_between_members_as_percent_of_their_mean_size": 5.3}}}, {"quantity": "a typical top over the free gas, in eV", "methods_and_checks": ["Plane-wave PAW DFT in VASP 6.6.1, at Γ, in periodic amorphous cells with no surface, which a learned potential quenched or annealed and DFT relaxed. The learned potential PET-MAD searched the bonds, and r²SCAN+rVV10 repeated a few. The other methods are single points at its structures. A molecule H–Y splits across a bond M–X, to give M–Y and X–H. It reacts, with no second one to help it, and energies have no zero-point term. A top is a path's highest saddle, and its barrier counts from the lowest minimum found before it, inside the film. A lowest value is among the few bonds that DFT repeated, and a typical one is a mean over about three near the potential's median. Energies over the free gas include the strain of making room in a cell of fixed volume, which a surface would spare, and which can outweigh the bonds' own energies in a dense film or for a large molecule. At a metal, Y usually ends among several cations, of which M is only one and needn't be the nearest, so a film's different bonds can give much the same products. In a silicate X may have no second Si, so that the reaction there cuts no bridge between two Si. These reactions missed our thin check against measurements: the lowest energies of reaction were about 1.1 eV (530%) too low, the measured ones lay between our lowest and typical ones, and one of three orders was wrong. In small molecules all four functionals put such tops about 0.2 eV (15%) under CCSD(T)'s, so their agreement doesn't bound the error. A typical value is also unsure by about 0.2 eV (11 to 27%), from the choice of bonds. In films with a metal, a harder search moved values by up to 0.4 eV (about half their size), and a large molecule's typical ones by far more."], "members": [{"member": "B–O", "note": "It's over 3 bonds. M and X stay bonded at 1 of them.", "r²SCAN+rVV10": 2.12, "r²SCAN": 2.22, "rev-vdW-DF2": 2.08, "PBE0-D3(BJ)": 2.08}, {"member": "P=O", "note": "It's over 3 bonds. M and X stay bonded at 3 of them.", "r²SCAN+rVV10": 2.14, "r²SCAN": 2.25, "rev-vdW-DF2": 2.11, "PBE0-D3(BJ)": 2.12}, {"member": "P–O", "note": "It's over 3 bonds. A doubt at one of them: The path's stretches weren't all joined by saddles' own descents, so it may have a further hump. A doubt at one of them: The path's stretches weren't all joined by saddles' own descents, so it may have a further hump. A doubt at one of them: The path's stretches weren't all joined by saddles' own descents, so it may have a further hump.", "r²SCAN+rVV10": 2.03, "r²SCAN": 2.14, "rev-vdW-DF2": 1.99, "PBE0-D3(BJ)": 2.0}, {"member": "Si–O", "note": "It's over 3 bonds. A doubt at one of them: The path's stretches weren't all joined by saddles' own descents, so it may have a further hump.", "r²SCAN+rVV10": 2.65, "r²SCAN": 2.75, "rev-vdW-DF2": 2.6, "PBE0-D3(BJ)": 2.59}], "agreement": {"margin": 0.1, "all methods": {"on_each_member's_sign": {"agree": 4, "disagree": 0}, "on_each_pair's_order": {"agree": 4, "disagree": 0, "too_close_to_tell": 2}}, "r²SCAN against r²SCAN+rVV10": {"on_each_member's_sign": {"agree": 4, "disagree": 0}, "on_each_pair's_order": {"agree": 4, "disagree": 0, "too_close_to_tell": 2}, "mean_difference": 0.105, "mean_absolute_difference_as_percent_of_the_mean_size": 4.7, "mean_absolute_difference_in_changes_between_members_as_percent_of_their_mean_size": 2.1}, "rev-vdW-DF2 against r²SCAN+rVV10": {"on_each_member's_sign": {"agree": 4, "disagree": 0}, "on_each_pair's_order": {"agree": 4, "disagree": 0, "too_close_to_tell": 2}, "mean_difference": -0.04, "mean_absolute_difference_as_percent_of_the_mean_size": 1.8, "mean_absolute_difference_in_changes_between_members_as_percent_of_their_mean_size": 3.2}, "PBE0-D3(BJ) against r²SCAN+rVV10": {"on_each_member's_sign": {"agree": 4, "disagree": 0}, "on_each_pair's_order": {"agree": 4, "disagree": 0, "too_close_to_tell": 2}, "mean_difference": -0.0375, "mean_absolute_difference_as_percent_of_the_mean_size": 1.7, "mean_absolute_difference_in_changes_between_members_as_percent_of_their_mean_size": 6.9}}}, {"quantity": "a typical barrier, in eV", "methods_and_checks": ["Plane-wave PAW DFT in VASP 6.6.1, at Γ, in periodic amorphous cells with no surface, which a learned potential quenched or annealed and DFT relaxed. The learned potential PET-MAD searched the bonds, and r²SCAN+rVV10 repeated a few. The other methods are single points at its structures. A molecule H–Y splits across a bond M–X, to give M–Y and X–H. It reacts, with no second one to help it, and energies have no zero-point term. A top is a path's highest saddle, and its barrier counts from the lowest minimum found before it, inside the film. A lowest value is among the few bonds that DFT repeated, and a typical one is a mean over about three near the potential's median. Energies over the free gas include the strain of making room in a cell of fixed volume, which a surface would spare, and which can outweigh the bonds' own energies in a dense film or for a large molecule. At a metal, Y usually ends among several cations, of which M is only one and needn't be the nearest, so a film's different bonds can give much the same products. In a silicate X may have no second Si, so that the reaction there cuts no bridge between two Si. These reactions missed our thin check against measurements: the lowest energies of reaction were about 1.1 eV (530%) too low, the measured ones lay between our lowest and typical ones, and one of three orders was wrong. In small molecules all four functionals put such tops about 0.2 eV (15%) under CCSD(T)'s, so their agreement doesn't bound the error. A typical value is also unsure by about 0.2 eV (11 to 27%), from the choice of bonds. In films with a metal, a harder search moved values by up to 0.4 eV (about half their size), and a large molecule's typical ones by far more."], "members": [{"member": "B–O", "note": "It's over 3 bonds. M and X stay bonded at 1 of them.", "r²SCAN+rVV10": 2.22, "r²SCAN": 2.23, "rev-vdW-DF2": 2.16, "PBE0-D3(BJ)": 2.19}, {"member": "P=O", "note": "It's over 3 bonds. M and X stay bonded at 3 of them.", "r²SCAN+rVV10": 2.27, "r²SCAN": 2.29, "rev-vdW-DF2": 2.23, "PBE0-D3(BJ)": 2.27}, {"member": "P–O", "note": "It's over 3 bonds. A doubt at one of them: The path's stretches weren't all joined by saddles' own descents, so it may have a further hump. A doubt at one of them: The path's stretches weren't all joined by saddles' own descents, so it may have a further hump. A doubt at one of them: The path's stretches weren't all joined by saddles' own descents, so it may have a further hump.", "r²SCAN+rVV10": 2.14, "r²SCAN": 2.16, "rev-vdW-DF2": 2.1, "PBE0-D3(BJ)": 2.13}, {"member": "Si–O", "note": "It's over 3 bonds. A doubt at one of them: The path's stretches weren't all joined by saddles' own descents, so it may have a further hump.", "r²SCAN+rVV10": 2.58, "r²SCAN": 2.58, "rev-vdW-DF2": 2.49, "PBE0-D3(BJ)": 2.54}], "agreement": {"margin": 0.1, "all methods": {"on_each_member's_sign": {"agree": 4, "disagree": 0}, "on_each_pair's_order": {"agree": 4, "disagree": 0, "too_close_to_tell": 2}}, "r²SCAN against r²SCAN+rVV10": {"on_each_member's_sign": {"agree": 4, "disagree": 0}, "on_each_pair's_order": {"agree": 4, "disagree": 0, "too_close_to_tell": 2}, "mean_difference": 0.0125, "mean_absolute_difference_as_percent_of_the_mean_size": 0.5, "mean_absolute_difference_in_changes_between_members_as_percent_of_their_mean_size": 5.1}, "rev-vdW-DF2 against r²SCAN+rVV10": {"on_each_member's_sign": {"agree": 4, "disagree": 0}, "on_each_pair's_order": {"agree": 4, "disagree": 0, "too_close_to_tell": 2}, "mean_difference": -0.0575, "mean_absolute_difference_as_percent_of_the_mean_size": 2.5, "mean_absolute_difference_in_changes_between_members_as_percent_of_their_mean_size": 12.4}, "PBE0-D3(BJ) against r²SCAN+rVV10": {"on_each_member's_sign": {"agree": 4, "disagree": 0}, "on_each_pair's_order": {"agree": 4, "disagree": 0, "too_close_to_tell": 2}, "mean_difference": -0.02, "mean_absolute_difference_as_percent_of_the_mean_size": 0.9, "mean_absolute_difference_in_changes_between_members_as_percent_of_their_mean_size": 10.2}}}, {"quantity": "a typical energy of reaction, in eV", "methods_and_checks": ["Plane-wave PAW DFT in VASP 6.6.1, at Γ, in periodic amorphous cells with no surface, which a learned potential quenched or annealed and DFT relaxed. The learned potential PET-MAD searched the bonds, and r²SCAN+rVV10 repeated a few. The other methods are single points at its structures. A molecule H–Y splits across a bond M–X, to give M–Y and X–H. It reacts, with no second one to help it, and energies have no zero-point term. A top is a path's highest saddle, and its barrier counts from the lowest minimum found before it, inside the film. A lowest value is among the few bonds that DFT repeated, and a typical one is a mean over about three near the potential's median. Energies over the free gas include the strain of making room in a cell of fixed volume, which a surface would spare, and which can outweigh the bonds' own energies in a dense film or for a large molecule. At a metal, Y usually ends among several cations, of which M is only one and needn't be the nearest, so a film's different bonds can give much the same products. In a silicate X may have no second Si, so that the reaction there cuts no bridge between two Si. These reactions missed our thin check against measurements: the lowest energies of reaction were about 1.1 eV (530%) too low, the measured ones lay between our lowest and typical ones, and one of three orders was wrong. In small molecules all four functionals put such tops about 0.2 eV (15%) under CCSD(T)'s, so their agreement doesn't bound the error. A typical value is also unsure by about 0.2 eV (11 to 27%), from the choice of bonds. In films with a metal, a harder search moved values by up to 0.4 eV (about half their size), and a large molecule's typical ones by far more."], "members": [{"member": "B–O", "note": "It's over 3 bonds. M and X stay bonded at 1 of them.", "r²SCAN+rVV10": 0.85, "r²SCAN": 0.95, "rev-vdW-DF2": 0.86, "PBE0-D3(BJ)": 0.8}, {"member": "P=O", "note": "It's over 3 bonds. M and X stay bonded at 3 of them.", "r²SCAN+rVV10": 0.71, "r²SCAN": 0.8, "rev-vdW-DF2": 0.71, "PBE0-D3(BJ)": 0.61}, {"member": "P–O", "note": "It's over 3 bonds.", "r²SCAN+rVV10": 0.26, "r²SCAN": 0.36, "rev-vdW-DF2": 0.25, "PBE0-D3(BJ)": 0.2}, {"member": "Si–O", "note": "It's over 3 bonds.", "r²SCAN+rVV10": 1.32, "r²SCAN": 1.44, "rev-vdW-DF2": 1.22, "PBE0-D3(BJ)": 1.26}], "agreement": {"margin": 0.1, "all methods": {"on_each_member's_sign": {"agree": 4, "disagree": 0}, "on_each_pair's_order": {"agree": 6, "disagree": 0}}, "r²SCAN against r²SCAN+rVV10": {"on_each_member's_sign": {"agree": 4, "disagree": 0}, "on_each_pair's_order": {"agree": 6, "disagree": 0}, "mean_difference": 0.102, "mean_absolute_difference_as_percent_of_the_mean_size": 13.1, "mean_absolute_difference_in_changes_between_members_as_percent_of_their_mean_size": 2.7}, "rev-vdW-DF2 against r²SCAN+rVV10": {"on_each_member's_sign": {"agree": 4, "disagree": 0}, "on_each_pair's_order": {"agree": 6, "disagree": 0}, "mean_difference": -0.025, "mean_absolute_difference_as_percent_of_the_mean_size": 3.8, "mean_absolute_difference_in_changes_between_members_as_percent_of_their_mean_size": 10.2}, "PBE0-D3(BJ) against r²SCAN+rVV10": {"on_each_member's_sign": {"agree": 4, "disagree": 0}, "on_each_pair's_order": {"agree": 6, "disagree": 0}, "mean_difference": -0.0675, "mean_absolute_difference_as_percent_of_the_mean_size": 8.6, "mean_absolute_difference_in_changes_between_members_as_percent_of_their_mean_size": 4.5}}}]}